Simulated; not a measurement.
{"formula": "Cs2KEuF6", "space_group": "P-1", "property": "refractive index and optical absorption", "method": {"name": "r²SCAN by independent particles, moved to HSE06's gap, without excitons, local fields, phonons or spin–orbit coupling", "program": "dft", "known_error": "We have no test on magnets, and in our tests on 54 other crystals with direct gaps over 1.2 eV, it missed the refractive index measured below the gap by 3% on average."}, "notes": ["Spin–orbit coupling, which is left out, splits a partly filled f shell, and may change the gap and this spectrum markedly.", "The onsets share the error of HSE06's gap. We have no test on trivalent europium, whose empty 4f level may set the gap, and in our tests on three chalcogenides of divalent europium, whose gaps start from 4f levels, HSE06 was 1 to 1.5 eV narrower than the measured gap.", "Coordinates of k are in the reciprocal axes of the conventional cell.", "The remaining notes are on the crystal's structure and ground state.", "r²SCAN puts Eu's filled 4f levels too high, which narrows the gap of a compound of divalent Eu or closes it, and its volume can be 5% too small. It also binds trivalent Eu too weakly, by about 0.6 eV for each Eu atom beyond its usual error, in our test against measurement.", "Beside the open 4f shell of trivalent Ce, Eu or Yb, the gap in r²SCAN usually opens at the 4f levels, and was 4 to 8 times too narrow in our tests on five oxides.", "r²SCAN can choose the wrong magnetic order, or give one to a crystal that really has none."], "caution": "Some of these results are doubtful; see the notes after them.", "values": {"refractive_index_at_long_wavelengths": 1.42, "electronic_permittivity": 2.02, "refractive_index_at_589_nm": 1.43, "birefringence_at_long_wavelengths": 0.002, "birefringence_at_589_nm": 0.003, "abbe_number": 120, "onset_of_direct_absorption_at_1_per_μm_eV": 7.32, "onset_above_band_gap_eV": 2.03, "onset_of_direct_absorption_at_10_per_μm_eV": 8.36, "direct_absorption_at_589_nm_per_μm": 0, "efficiency_of_an_ideal_solar_cell_0.5_μm_thick_by_direct_absorption_percent": 0.0}, "structure": {"cell": {"a": 6.727, "b": 6.672, "c": 6.766, "alpha": 120.16, "beta": 119.48, "gamma": 90.26}, "sites": [["Cs", "2i", 0.2527, 0.7442, 0.4982], ["K", "1a", 0, 0, 0], ["Eu", "1e", 0.5, 0.5, 0], ["F", "2i", 0.2108, 0.2998, 0.9714], ["F", "2i", 0.2948, 0.2831, 0.5377], ["F", "2i", 0.305, 0.767, -0.0115]], "relaxed_in": "r²SCAN", "starting_structure": "a guess, made by putting other elements into another crystal's structure, and relaxing or resizing it with learned potentials"}, "ground_state": {"method": "r²SCAN", "program": "dft", "energy_above_hull_meV_per_atom": 0, "magnetic_order": "ferromagnetic", "kind_of_order_is_decided_in_this_method": false}, "notes_on_the_results": {"notes": ["Every transition is moved up by 4.31 eV, which makes the least direct gap 5.31 eV, as in HSE06. The band gap in HSE06 is 5.29 eV, and without phonons nothing is absorbed between the two.", "The transition across r²SCAN's least direct gap, at the zone-boundary point k = (0, 0.5, 0), is forbidden or nearly so: its Kane energy 2|p|²/m is under 0.01 eV. No transition at that point up to 3.0 eV higher has a mean Kane energy of 1 eV.", "Direct absorption that is under 1 per μm, but can still matter in a thick piece, begins at the least direct gap of 5.31 eV.", "Some polarisation reaches 1 per μm at 5.32 eV, and each has done so by 7.33 eV. But they don't all reach it at once until 8.10 eV.", "Up to 12 eV, the mean ε₂, smoothed by 0.1 eV, has peaks of 0.42 at 8.6 eV and 0.34 at 11.3 eV.", "The shift exceeds the gap that it corrects, so the strength of the absorption near the edge is uncertain. Where that absorption is strong, the index is uncertain too, even at long wavelengths. In a magnet one shift for all transitions is crude, and those within an ion's own shell, which colour many such crystals, are missing. r²SCAN misplaces the f levels of Eu, so the transitions from or to them are unreliable.", "The remaining notes are on the crystal's structure and ground state.", "Its Eu has a moment of about 6 μB, which marks it as trivalent, or nearly so. The real trivalent ion has no moment in its ground state, since its orbital moment, which is left out here, cancels its spin. r²SCAN also puts its one empty majority-spin 4f level at or just above the Fermi level, which closes any real gap or makes it far too narrow.", "The magnetic order is undecided, since the lowest states are too close to rank with confidence."]}, "run_times": {"this_property": ["HSE06 single point with band energies (10 atoms, 3×3×3 k-mesh, bands at 8 k-points, spin-polarised): 37 s on 16 vCPUs (Intel Xeon).", "r²SCAN single point with independent-particle optics (10 atoms, 6×6×6 k-mesh, 100 bands, k·p interpolation between the k-points, spin-polarised): 57 s on 16 vCPUs (Intel Xeon).", "r²SCAN single point with independent-particle optics (10 atoms, 6×6×6 k-mesh, 1 k-point for the optics, 27 empty bands, spin-polarised): 1.7 min on 16 vCPUs (Intel Xeon).", "Together these used 52 vCPU-minutes."]}}